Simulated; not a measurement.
{"material": "amorphous Al₀.₅Si₀.₅O₁.₀₇N₀.₄₆ on 4H-SiC", "family": "amorphous insulators on GaN and silicon carbide", "design": {"channel": "4H-SiC", "host": "Al", "guest": "Si", "share": 0.5, "nitrogen": 0.3}, "what": "one cell of amorphous Al₀.₅Si₀.₅O₁.₀₇N₀.₄₆", "formula": "Al25N23O53Si25", "method": "Quenched from the melt with the learned potential PET-MAD, which also gave the vibrations, and relaxed with its cell in r²SCAN (our DFT code). The gap with vibrations is from one snapshot, so its difference from the gap at rest is noisy. A gap is at Γ. It passes over one filled level for every 20 anions, and up to as many empty ones that are spread over fewer than ten atoms. The optical permittivity is from r²SCAN in VASP.", "check_against_measurements": {"summary": "Barriers for holes were compared with 18 photoemission values from three groups, mostly of simple oxides on GaN. A change of insulator within one group's values was 0.63 eV off, against 1.03 eV for predicting no change, but among the metal oxides alone it was hardly better than predicting no change. Barriers for electrons failed the same check (1.6 eV off, no better than no change), and oxynitrides, the interface's own dipole and the other properties are unchecked.", "properties": {"barrier for holes": {"bar": "missed, with an error in a change of 0.63 eV, where 0.5 was allowed and predicting no change gives 1.03", "least_change_taken_as_resolved": "0.65 eV"}}, "failed": {"barrier for electrons": "an error in a change of 1.63 eV, against a bar of 0.50 and 1.60 for predicting no change"}}, "known_limit": "Against 12 measured cases on GaN and SiC, ten of this method's conduction edges were within about 0.8 eV, as often high as low. MgO's was about 3 eV too low, and that of an oxide of Al and Ti 1.5 eV too high. So a change in the barrier for electrons between insulators was no better than predicting none.", "caveats": ["By our own rule, a cell is partly crystallised if its cations' strongest Bragg peak is over half a perfect crystal's. Glassy ones have 0.15 to 0.4 of it, and some lie between.", "The hybrid's gaps of these glasses can miss those of real films by about 2 eV either way. Silica's is 9.9 eV against a measured 8.9 (Afanas'ev and Stesmans, 2000), and MgO's barriers on GaN are 2.3 eV for holes and 0.1 for electrons, against a measured 1.2 and 2.8 (Supardan and colleagues, 2019)."], "quench_ps": 13.8, "partly_crystallised": false, "density_g_cm3": 2.52, "optical_permittivity_zz": 2.721, "gap_ev": {"r2scan": 3.477, "hse06": 4.35, "dielectric_dependent_pbe0": 6.112, "dielectric_dependent_pbe0_with_vibrations": 6.186}, "cations": {"Al": {"anions_around": 4.28, "median_bond_angstrom": 1.835}, "Si": {"anions_around": 4.0, "median_bond_angstrom": 1.682}}, "largest_force_left_ev_angstrom": 0.023, "structure_from_learned_potential": {"lattice_angstrom": [[11.907, 0.0, 0.0], [0.0, 11.907, 0.0], [0.0, 0.0, 11.907]], "sites_fractional": [["O", 0.6135, 0.655, 0.9501], ["N", 0.2174, 0.7812, 0.0549], ["Si", 0.7494, 0.2642, 0.0733], ["O", 0.6084, 0.907, 0.9368], ["Si", 0.7465, 0.647, 0.8964], ["Si", 0.1183, 0.3093, 0.5262], ["O", 0.4423, 0.3222, 0.8781], ["Al", 0.699, 0.0365, 0.9425], ["Al", 0.7829, 0.9005, 0.1419], ["O", 0.9332, 0.9789, 0.7485], ["O", 0.5973, 0.2299, 0.4062], ["O", 0.4839, 0.7719, 0.7572], ["Si", 0.6502, 0.4738, 0.1742], ["Al", 0.6464, 0.9077, 0.3098], ["O", 0.4233, 0.1462, 0.5192], ["Al", 0.9549, 0.0364, 0.0749], ["O", 0.0988, 0.3442, 0.1203], ["Si", 0.1955, 0.8436, 0.3133], ["N", 0.5285, 0.782, 0.517], ["Al", 0.3961, 0.649, 0.7876], ["N", 0.6519, 0.8295, 0.1695], ["O", 0.8908, 0.1843, 0.8211], ["O", 0.6781, 0.3792, 0.079], ["Al", 0.0843, 0.199, 0.1484], ["O", 0.4132, 0.5455, 0.9074], ["O", 0.7622, 0.2258, 0.2128], ["Al", 0.6008, 0.7923, 0.0307], ["N", 0.9472, 0.682, 0.7595], ["N", 0.2671, 0.0336, 0.5773], ["O", 0.3033, 0.1565, 0.9328], ["O", 0.8166, 0.1328, 0.6221], ["Al", 0.2429, 0.8336, 0.9034], ["Si", 0.3478, 0.4175, 0.9105], ["O", 0.1653, 0.8904, 0.4358], ["O", 0.4588, 0.7423, 0.0616], ["N", 0.8513, 0.5493, 0.936], ["Al", 0.7619, 0.4935, 0.5195], ["Si", 0.0639, 0.9489, 0.7534], ["O", 0.4222, 0.2604, 0.3153], ["O", 0.0824, 0.4356, 0.4999], ["N", 0.6356, 0.5801, 0.5077], ["O", 0.2016, 0.5514, 0.114], ["Al", 0.3635, 0.0254, 0.9908], ["O", 0.1417, 0.054, 0.7815], ["Si", 0.1311, 0.3718, 0.7711], ["O", 0.3691, 0.6133, 0.4566], ["N", 0.7576, 0.5784, 0.1708], ["O", 0.8212, 0.9845, 0.0296], ["Si", 0.2789, 0.2737, 0.3011], ["O", 0.2682, 0.7141, 0.8178], ["Si", 0.8417, 0.0847, 0.745], ["O", 0.3896, 0.1734, 0.7267], ["Al", 0.1081, 0.7034, 0.7607], ["O", 0.0143, 0.8885, 0.0984], ["Al", 0.4859, 0.5458, 0.5278], ["Si", 0.2146, 0.8996, 0.5613], ["O", 0.012, 0.2274, 0.5204], ["O", 0.6842, 0.1616, 0.0167], ["O", 0.687, 0.7712, 0.3722], ["O", 0.2493, 0.4287, 0.8201], ["O", 0.103, 0.2745, 0.8658], ["N", 0.9845, 0.6558, 0.1075], ["N", 0.8766, 0.5612, 0.5832], ["Si", 0.9896, 0.7703, 0.1856], ["Al", 0.9652, 0.2418, 0.9278], ["N", 0.3289, 0.7942, 0.2979], ["N", 0.7701, 0.771, 0.5863], ["Al", 0.1566, 0.1304, 0.903], ["Si", 0.8406, 0.118, 0.2688], ["O", 0.105, 0.8849, 0.6389], ["N", 0.9643, 0.1099, 0.2103], ["O", 0.7878, 0.3516, 0.4804], ["Si", 0.9676, 0.5641, 0.8396], ["Si", 0.3954, 0.0717, 0.6377], ["O", 0.1044, 0.8444, 0.8394], ["Al", 0.7304, 0.7118, 0.2433], ["Al", 0.4918, 0.6012, 0.0226], ["Al", 0.7261, 0.2891, 0.3549], ["N", 0.1433, 0.6295, 0.6297], ["O", 0.4031, 0.5787, 0.6583], ["O", 0.862, 0.7997, 0.2247], ["N", 0.4756, 0.9656, 0.6788], ["Si", 0.2915, 0.047, 0.2206], ["O", 0.7306, 0.6488, 0.7649], ["O", 0.7671, 0.9985, 0.2584], ["Al", 0.1266, 0.6465, 0.0402], ["Si", 0.2868, 0.1237, 0.4704], ["O", 0.2013, 0.9836, 0.9878], ["Al", 0.3986, 0.7567, 0.4292], ["Si", 0.1552, 0.9054, 0.0898], ["O", 0.4907, 0.0849, 0.9028], ["N", 0.3866, 0.9824, 0.1343], ["O", 0.3403, 0.0613, 0.3548], ["Si", 0.5232, 0.347, 0.3715], ["O", 0.0857, 0.6121, 0.9021], ["N", 0.2335, 0.1771, 0.2043], ["N", 0.632, 0.4064, 0.2995], ["O", 0.5558, 0.9979, 0.365], ["N", 0.3224, 0.8032, 0.5736], ["O", 0.1694, 0.3088, 0.6552], ["O", 0.7895, 0.7357, 0.0017], ["N", 0.0463, 0.1332, 0.0083], ["Al", 0.0282, 0.5287, 0.6056], ["Al", 0.2808, 0.6381, 0.579], ["Al", 0.5023, 0.926, 0.8278], ["N", 0.2229, 0.2448, 0.4353], ["Si", 0.6633, 0.7245, 0.5109], ["N", 0.182, 0.9535, 0.2206], ["O", 0.3075, 0.3867, 0.035], ["O", 0.8202, 0.1684, 0.393], ["O", 0.4708, 0.4091, 0.4761], ["N", 0.0176, 0.4553, 0.7574], ["O", 0.8712, 0.2923, 0.0267], ["O", 0.0864, 0.765, 0.2783], ["Al", 0.3604, 0.8201, 0.1468], ["Al", 0.4943, 0.1227, 0.3868], ["O", 0.2626, 0.3991, 0.2562], ["O", 0.7275, 0.0386, 0.8026], ["Al", 0.8693, 0.2223, 0.5247], ["Si", 0.4154, 0.1909, 0.8573], ["Si", 0.8368, 0.6751, 0.6656], ["Si", 0.8553, 0.615, 0.0654], ["Si", 0.2108, 0.4199, 0.1299], ["Si", 0.4582, 0.8312, 0.6294], ["O", 0.3722, 0.9078, 0.8981], ["O", 0.5313, 0.5288, 0.1379]]}, "structure_after_r2scan": {"lattice_angstrom": [[11.715, 0.01, -0.024], [0.01, 11.913, -0.025], [-0.024, -0.025, 12.023]], "sites_fractional": [["O", 0.6088, 0.6458, 0.9475], ["N", 0.2187, 0.7826, 0.0522], ["Si", 0.7506, 0.2676, 0.0764], ["O", 0.6075, 0.9004, 0.9354], ["Si", 0.7423, 0.6379, 0.8946], ["Si", 0.1197, 0.308, 0.5285], ["O", 0.4485, 0.3216, 0.8796], ["Al", 0.678, 0.044, 0.9414], ["Al", 0.7781, 0.9081, 0.1455], ["O", 0.9288, 0.9825, 0.753], ["O", 0.6004, 0.2326, 0.4069], ["O", 0.4844, 0.7662, 0.7518], ["Si", 0.6494, 0.4764, 0.1771], ["Al", 0.6454, 0.9064, 0.3137], ["O", 0.4273, 0.1467, 0.5214], ["Al", 0.9502, 0.0377, 0.071], ["O", 0.0982, 0.3454, 0.1182], ["Si", 0.1955, 0.848, 0.3106], ["N", 0.5262, 0.7816, 0.5132], ["Al", 0.3963, 0.6435, 0.7864], ["N", 0.649, 0.8303, 0.1728], ["O", 0.8868, 0.1897, 0.8204], ["O", 0.6795, 0.3833, 0.082], ["Al", 0.0835, 0.1997, 0.145], ["O", 0.4117, 0.5428, 0.9082], ["O", 0.7646, 0.2296, 0.2146], ["Al", 0.6113, 0.7856, 0.0299], ["N", 0.9434, 0.6793, 0.7636], ["N", 0.2692, 0.035, 0.5766], ["O", 0.3099, 0.1528, 0.93], ["O", 0.8119, 0.1341, 0.6239], ["Al", 0.2443, 0.8349, 0.9015], ["Si", 0.35, 0.4142, 0.9121], ["O", 0.1651, 0.8961, 0.4318], ["O", 0.4619, 0.7419, 0.062], ["N", 0.8507, 0.5467, 0.9384], ["Al", 0.7609, 0.4936, 0.5201], ["Si", 0.0614, 0.9508, 0.7502], ["O", 0.4235, 0.2605, 0.3151], ["O", 0.0825, 0.434, 0.5038], ["N", 0.634, 0.5808, 0.5051], ["O", 0.2063, 0.5508, 0.1091], ["Al", 0.3729, 0.024, 0.9899], ["O", 0.1432, 0.0533, 0.7807], ["Si", 0.132, 0.3677, 0.7717], ["O", 0.363, 0.6135, 0.4568], ["N", 0.7575, 0.5814, 0.1724], ["O", 0.8132, 0.9868, 0.0309], ["Si", 0.2785, 0.2749, 0.3013], ["O", 0.2699, 0.7128, 0.8197], ["Si", 0.8356, 0.0885, 0.7474], ["O", 0.401, 0.1697, 0.7298], ["Al", 0.1069, 0.7007, 0.7638], ["O", 0.0143, 0.89, 0.0944], ["Al", 0.4829, 0.5455, 0.526], ["Si", 0.2105, 0.9032, 0.5585], ["O", 0.0131, 0.2243, 0.524], ["O", 0.6821, 0.1664, 0.0216], ["O", 0.6914, 0.772, 0.3746], ["O", 0.2517, 0.4242, 0.8208], ["O", 0.1053, 0.2709, 0.8652], ["N", 0.9846, 0.6587, 0.1047], ["N", 0.8752, 0.5605, 0.5855], ["Si", 0.9897, 0.7739, 0.1808], ["Al", 0.9655, 0.2414, 0.927], ["N", 0.3299, 0.7961, 0.2962], ["N", 0.7645, 0.7721, 0.5951], ["Al", 0.1597, 0.1262, 0.9033], ["Si", 0.8421, 0.1196, 0.2694], ["O", 0.0965, 0.8945, 0.6316], ["N", 0.9643, 0.1098, 0.2061], ["O", 0.7895, 0.3516, 0.4821], ["Si", 0.9663, 0.5609, 0.8407], ["Si", 0.3999, 0.0703, 0.6385], ["O", 0.1057, 0.8447, 0.8315], ["Al", 0.7323, 0.7144, 0.2458], ["Al", 0.4878, 0.5999, 0.0252], ["Al", 0.73, 0.2922, 0.3552], ["N", 0.1396, 0.6307, 0.6325], ["O", 0.401, 0.5771, 0.6567], ["O", 0.8617, 0.8037, 0.2208], ["N", 0.4769, 0.9608, 0.679], ["Si", 0.2941, 0.0493, 0.2198], ["O", 0.726, 0.6368, 0.7647], ["O", 0.7647, 0.0021, 0.2615], ["Al", 0.1286, 0.6471, 0.0384], ["Si", 0.2893, 0.1248, 0.4709], ["O", 0.2035, 0.9828, 0.9845], ["Al", 0.3952, 0.7552, 0.4274], ["Si", 0.1571, 0.9072, 0.0874], ["O", 0.5044, 0.0882, 0.9116], ["N", 0.39, 0.9837, 0.1339], ["O", 0.3413, 0.0635, 0.3549], ["Si", 0.5239, 0.3485, 0.3715], ["O", 0.0864, 0.6114, 0.9021], ["N", 0.2341, 0.1788, 0.2042], ["N", 0.6332, 0.4083, 0.3006], ["O", 0.5569, 0.9983, 0.3703], ["N", 0.3173, 0.8035, 0.5721], ["O", 0.1727, 0.307, 0.656], ["O", 0.7796, 0.7324, 0.9998], ["N", 0.0466, 0.1318, 0.0063], ["Al", 0.0267, 0.5269, 0.6083], ["Al", 0.2772, 0.6395, 0.5792], ["Al", 0.5065, 0.9068, 0.8216], ["N", 0.224, 0.246, 0.4355], ["Si", 0.6637, 0.7252, 0.5126], ["N", 0.1829, 0.9559, 0.2173], ["O", 0.3106, 0.3819, 0.0355], ["O", 0.8242, 0.1697, 0.3929], ["O", 0.4674, 0.4088, 0.4744], ["N", 0.018, 0.4527, 0.7592], ["O", 0.8738, 0.2933, 0.028], ["O", 0.086, 0.769, 0.2746], ["Al", 0.3657, 0.8217, 0.1473], ["Al", 0.4978, 0.1244, 0.3891], ["O", 0.2626, 0.4001, 0.2554], ["O", 0.7195, 0.0457, 0.8052], ["Al", 0.8678, 0.221, 0.5266], ["Si", 0.4251, 0.1895, 0.8596], ["Si", 0.8324, 0.6733, 0.6673], ["Si", 0.8535, 0.6155, 0.065], ["Si", 0.2129, 0.4194, 0.1285], ["Si", 0.4564, 0.8292, 0.625], ["O", 0.3759, 0.9088, 0.8946], ["O", 0.5272, 0.5294, 0.141]]}, "run_times": ["r²SCAN and HSE06 on the channel's crystal in our DFT code (8 atoms): 8 s on 16 vCPUs (Intel Xeon).", "melt, quench and vibrations of the glass with PET-MAD, 6 runs (126 atoms): 1,967 to 2,327 s each on 4 vCPUs (Intel Xeon).", "r²SCAN relaxation of the glass in our DFT code, 6 runs (126 atoms): 115 to 253 s each on 16 vCPUs (AMD EPYC, Intel Xeon).", "levels of the glass in our DFT code, once with HSE06 and twice with dielectric-dependent PBE0, 6 runs (126 atoms): 173 to 290 s each on 16 vCPUs (AMD EPYC, Intel Xeon).", "melt and quench of the insulator on the channel with PET-MAD, 10 runs (299 atoms): 778 to 2,802 s each on 16 vCPUs (AMD EPYC, Intel Xeon).", "r²SCAN relaxation of the stack in our DFT code, 10 runs (395 atoms): 157 to 637 s each on 16 vCPUs (AMD EPYC, Intel Xeon)."]}